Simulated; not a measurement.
{"formula": "Li6CoF8", "space_group": "Fm-3m", "property": "effective masses", "method": {"name": "r²SCAN+U without spin–orbit coupling or phonons, as the bare bands' conductivity masses, averaged over each edge's carriers at 300 K", "program": "The DFT code and BoltzTraP2 26.3.1"}, "notes": ["The distance to the next band is the least at one k-point, among the states within 0.1 eV of the edge.", "The masses are averaged over magnetic domains.", "The moments are held in their order, which a real crystal may have lost at 300 K. Another order, even of nearly the same energy, can halve or double a heavy mass.", "Values are capped at 50 mₑ. A heavier mass is only rough, and the interpolation's noise can make it far too light.", "These masses can depend strongly on the U, and with the same U two codes differed by a quarter in one of our tests. Real carriers in such a crystal may hop as small polarons, which are left out.", "The remaining notes are on the crystal's structure and ground state.", "In our tests on five chlorides and bromides, the gap in r²SCAN with a U was up to 1.5 eV too narrow. We have tested no fluoride, whose gap may be several eV too narrow.", "r²SCAN+U can choose the wrong magnetic order, or give one to a crystal that really has none."], "caution": "Some of these results are doubtful; see the notes after them.", "structure": {"cell": {"a": 8.166}, "sites": [["Li", "24d", 0, 0.25, 0.25], ["Co", "4a", 0, 0, 0], ["F", "8c", 0.25, 0.25, 0.25], ["F", "24e", 0.2445, 0, 0]], "relaxed_in": "r²SCAN+U (U = 2.3 eV on Co)", "starting_structure": "a guess, made by putting other elements into a known structure and scaling its cell"}, "values": {"electron_mass_mₑ": "over 50", "electron_density_of_states_mass_mₑ": 33, "effective_density_of_conduction_states_at_300_K_per_cm3": 4.8e+21, "distance_to_the_next_conduction_band_of_its_spin_eV": 1.37, "hole_mass_mₑ": "over 50", "hole_density_of_states_mass_mₑ": 33, "effective_density_of_valence_states_at_300_K_per_cm3": 4.8e+21, "distance_to_the_next_valence_band_of_its_spin_eV": 0.0}, "ground_state": {"method": "r²SCAN+U", "program": "dft", "energy_above_hull_meV_per_atom": 49, "magnetic_order": "antiferromagnetic"}, "notes_on_the_results": {"notes": ["Electrons: 460 mₑ in all directions. Their density-of-states mass, with all bands and valleys, is 33.0 mₑ. At the edge's own wavevector, the next band of its spin lies 1.47 eV higher. Among the states within 0.1 eV of the edge, that vertical distance falls to about 1.37 eV.", "Holes: 110 mₑ in all directions. Their density-of-states mass, with all bands and valleys, is 33.4 mₑ. At the edge's own wavevector, the next band of its spin lies 0.04 eV lower. Among the states within 0.1 eV of the edge, that vertical distance falls to zero.", "The magnetic cell is twice as large as the crystal's primitive cell. That folds the bands, so the next band can be the same one, brought from another wavevector.", "The interpolation failed our checks on a uniform k-mesh of 200 points, so these masses are from one of 490, with any finer points near the band edges."], "on_the_method": {"known_error": "We have no test on magnets or on bands as narrow as its electrons' and holes', whose masses depend strongly on the functional and the U, and whose real carriers often hop as small polarons."}}, "run_times": {"this_property": ["r²SCAN+U single point with band energies, 9 runs (30 atoms, 216 k-points, spin-polarised): from 14 s (bands at 40 k-points) to 3.6 min (bands at 320 k-points) on 16 vCPUs, summing to 11 min.", "BoltzTraP2, band interpolation and Boltzmann transport, 2 runs (30 atoms, 6 bands): 3 s (63 irreducible k-points) and 4 s (192 irreducible k-points) on 4 vCPUs (AMD EPYC).", "Together these used 3.0 vCPU-hours."]}}